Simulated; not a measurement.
{"formula": "NbPt6Al", "space_group": "P4/mmm", "property": "orbital make-up of the electronic states", "method": {"name": "r²SCAN, with Löwdin's projections of the states", "program": "our DFT code", "known_error": "In our tests on 61 crystals, our DFT code and VASP agreed within 0.05 eV on a centre and 1 point on a share nine times in ten, but another choice of orbitals often changes a share by 10 to 60% of itself, and typically moves a centre by 0.1 eV, or by 0.3 for an early metal's d and 0.7 for a metal's p."}, "notes": ["Our DFT code projects the states on free atoms' orbitals, made orthogonal by Löwdin's method, and our own script averages over energy, so counts and shares are approximate.", "A shell's centre is the mean energy of the middle 80% of its filled states, over all its element's atoms, and its marks are the means around their 10% and 90% points. Its count includes its share of the bonds, so a formally empty shell has one too.", "Energies are from the Fermi level, and states are counted down to −12 eV, or −17 for Nb 4d and Al 3p. A shell may have gaps between its marks, so its centre is a mean and needn't be a level. Weight in a distant band can pull a mark far out, and the centre too.", "Densities of states are of both spins, and are converged to about 5%, except beside narrow peaks and in dips. Those at the Fermi level are averaged over about 0.1 eV, so beside a steep edge they take in its tail.", "The rest of the states lies in shells that aren't named, such as most elements' outer s, or in no orbital, as between the atoms. Most metals' empty p shells aren't projected on, so their neighbours' counts and shares take in part of that weight.", "These states are calculated without spin–orbit coupling, which would split Pt 5d."], "structure": {"cell": {"a": 3.941, "c": 7.843}, "sites": [["Nb", "1a", 0, 0, 0], ["Pt", "1c", 0.5, 0.5, 0], ["Pt", "1d", 0.5, 0.5, 0.5], ["Pt", "4i", 0, 0.5, 0.2492], ["Al", "1b", 0, 0, 0.5]], "relaxed_in": "r²SCAN", "starting_structure": "a calculated one from the Alexandria database"}, "values": {"filled_shells": {"Nb 4d": {"electrons_per_atom": 4.0, "centre_eV": -4.3, "lower_mark_eV": -7.1, "upper_mark_eV": -1.5}, "Pt 5d": {"electrons_per_atom": 8.9, "centre_eV": -4.06, "lower_mark_eV": -6.6, "upper_mark_eV": -1.5}, "Al 3p": {"electrons_per_atom": 2.1, "centre_eV": -5.26, "lower_mark_eV": -8.2, "upper_mark_eV": -1.8}}, "states_at_the_fermi_level_per_eV_per_atom": 0.21, "mean_states_per_eV_per_atom_in_ranges_from_the_fermi_level": {"−1.5 to 0 eV": 0.49, "−0.3 to 0 eV": 0.26, "0 to 0.3 eV": 0.36, "0 to 1.5 eV": 0.79}, "shares_at_the_fermi_level_percent": {"Pt 5d": 77, "Nb 4d": 12, "Al 3p": 7, "the rest": 4}, "states_at_the_fermi_level_per_eV_per_atom_of_its_element": {"Nb 4d": 0.21, "Pt 5d": 0.22, "Al 3p": 0.11}}, "ground_state": {"method": "r²SCAN", "program": "our DFT code", "energy_above_hull_meV_per_atom": 8, "magnetic_order": "none"}, "notes_on_the_results": {"notes": ["Within 1.5 eV of the Fermi level the density of states, per eV and atom and averaged over about 0.1 eV, is highest (1.27) at +1.15 eV. It stays above half of that from +0.33 to +1.38 eV. Within 1.5 eV of the Fermi level it is lowest (0.21) at −0.05 eV."]}, "run_times": {"this_property": ["Our DFT code, r²SCAN single point with density of states (8 atoms, 405 k-points, 2,601-point k-mesh for the density of states): 12 s on 16 vCPUs (AMD EPYC)."]}}